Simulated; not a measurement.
{"material": "amorphous SiO₂/largely crystalline HfO₂ with an oxide layer of 50% Be and 50% V", "family": "dipole layers between amorphous silica and largely crystalline hafnia", "design": {"dopant": "V", "codopant": "Be", "share": 50}, "added_cations_1e14_per_cm2": {"Be": 3.63, "V": 3.63}, "method": "Learned potentials made this structure. NEP89 quenched the two films, and PET-MAD relaxed them, and then, with every mass set to 25 u, melted the middle of the stack at 5000 K, held it at 3200 K for 4.5 ps, cooled it to 1400 K in 9 ps and then to 100 K, and relaxed it. r²SCAN at 500 eV (PAW, Γ point, dipole correction) then relaxed it for up to 12 steps, towards 0.12 eV/Å. Atoms tagged 0 stayed where the potentials put them, and those tagged 2 moved as one body. The undoped stacks' and crystalline oxides' values were calculated beforehand in the DFT code, with the same PAW files. A threshold shift is the vacuum step of a blank, which is the same stack with a layer of HfO₂, less this stack's.", "check_against_measurements": "This method missed its check: for six elements, differences between mean shifts were 0.32 V off, where 0.25 was allowed and predicting no change gives 0.44. That supports a large change's direction, and not its size. The other quantities are unchecked. No measured shift was compared for Be. No measured shift was compared for V.", "limits": "There is no silicon channel, gate metal or fixed charge, and the layer was put at the interface by hand. The potentials have no explicit long-range electrostatics. PET-MAD's energies favour large dipoles more than r²SCAN's do, so it probably exaggerates differences between layers. The slab's free faces can set its gap. The melt's height is fixed by an assumed volume for each oxide, which the added thickness mostly repeats.", "note": "This is one small glass. Its step scatters from glass to glass by 0.6 to 1.2 V, depending on the layer, so only the mean of many is a prediction. A state's shares are as the DFT code divides it among the atoms, and another division would give other shares.", "zero_of_the_shifts": "The blank only adds HfO₂ to HfO₂, which should shift nothing, yet its vacuum step lies 0.26 ± 0.05 V from that of the stack with no layer, for an unknown cause. So the zero of these shifts is unsure by about that much, and those from the blank were mostly more negative than the measured ones.", "threshold_shift_of_all_cells_V": {"mean": 0.004, "standard_error": 0.084, "cells": 123, "mean_from_the_stack_with_no_layer": 0.261}, "r2SCAN": {"vacuum_step_hafnia_less_silica_eV": -1.798, "slab_gap_eV": 0.894, "highest_filled_state_shares": {"O": 0.91, "Si": 0.01, "Hf": 0.0, "V": 0.0, "Be": 0.08}, "lowest_empty_state_shares": {"O": 0.28, "Si": 0.0, "Hf": 0.03, "V": 0.69, "Be": 0.0}, "threshold_shift_V": -0.107, "largest_force_left_eV_per_angstrom": 0.09, "dopants": {"Be": {"effective_coordination_number": 3.03, "oxygen_bond_angstrom": 1.575, "share_of_its_oxygens_on_Si": 0.55, "share_of_its_oxygens_on_Hf": 0.64}, "V": {"effective_coordination_number": 4.15, "oxygen_bond_angstrom": 1.747, "share_of_its_oxygens_on_Si": 0.11, "share_of_its_oxygens_on_Hf": 0.89}}, "Si_O_Si_bridges": 42, "oxygens_on_one_Si": 12, "O_O_bonds": 0}, "structure_from_the_learned_potentials": {"cell_angstrom": [10.5, 10.5, 29.0], "elements": "O O O O O Si O Si O O O O Si O Si O Si O Si O O O O Si O Si Si Si O Si O O O Si O Si Si O Si Si O O Si O O Si O Si O O O O O O O Si Si O O O O Si O O O O O O Si O O Si O Hf O O O O Hf Hf O O Hf O O Hf O O Hf O Hf O O O O O Hf O Hf O O O O O O O Hf O O O Hf Hf Hf O O Hf O Hf Hf O O O Hf Hf Hf O O O O O O Hf Hf Hf O O Hf O O O O O O Hf V V O O O O O Be O V Be Be O O O O O O V O Be O", "tags": "0001011101010110011000000001011011100000001011011100110001011111101111011222212112112211212122221211222212212112211212122211112221121112111112121111111111111111111111", "positions_angstrom": [[1.98, 3.914, 8.079], [7.871, 2.614, 8.196], [5.545, 5.747, 6.701], [5.301, 8.091, 10.62], [4.013, 0.08, 6.12], [1.63, 0.981, 12.355], [3.717, 6.178, 9.731], [9.45, 5.635, 10.776], [9.98, 6.447, 5.319], [8.281, 1.391, 13.052], [4.756, 4.007, 8.468], [4.169, 4.194, 13.04], [0.583, 4.335, 8.808], [7.371, 9.294, 10.085], [3.777, 7.555, 10.577], [0.914, 9.46, 9.058], [7.845, 2.907, 6.582], [0.168, 1.595, 11.972], [2.3, 10.105, 9.557], [8.814, 4.104, 6.06], [8.344, 1.584, 5.746], [6.611, 7.559, 8.378], [1.002, 4.284, 5.665], [5.262, 9.753, 6.737], [1.362, 9.98, 6.544], [8.335, 0.04, 6.268], [10.143, 5.045, 6.159], [9.186, 0.997, 11.771], [5.351, 8.254, 6.113], [3.809, 4.702, 14.6], [1.604, 0.206, 13.716], [2.798, 0.661, 8.372], [9.018, 7.21, 10.643], [8.343, 8.613, 11.23], [2.624, 2.224, 12.618], [9.176, 7.733, 5.957], [5.084, 4.227, 6.899], [10.095, 8.07, 7.254], [2.203, 3.553, 6.491], [0.196, 9.522, 7.609], [6.27, 3.27, 6.331], [4.989, 9.603, 8.324], [2.864, 3.701, 12.134], [9.394, 0.018, 7.524], [8.476, 1.79, 10.556], [4.368, 4.675, 9.879], [2.123, 1.965, 6.186], [3.591, 7.642, 13.665], [9.335, 9.887, 11.53], [7.652, 5.171, 16.386], [6.756, 10.362, 6.608], [8.835, 9.25, 5.34], [3.238, 7.431, 12.097], [7.728, 8.26, 12.702], [10.26, 2.956, 8.981], [2.582, 0.539, 6.773], [6.294, 7.138, 6.83], [3.051, 8.703, 9.757], [7.734, 7.048, 6.149], [4.96, 4.316, 15.596], [8.472, 4.496, 10.114], [7.794, 1.162, 14.558], [2.433, 4.047, 15.136], [1.619, 4.655, 12.602], [2.206, 0.29, 10.999], [10.331, 5.324, 7.762], [3.143, 3.813, 10.572], [0.439, 5.258, 10.164], [8.72, 2.98, 9.51], [5.6, 4.651, 10.863], [3.7, 4.014, 6.082], [6.042, 8.726, 9.332], [0.327, 7.486, 17.777], [1.822, 7.24, 22.154], [5.32, 0.557, 23.681], [0.072, 0.87, 21.855], [5.319, 3.364, 23.619], [1.77, 7.326, 19.926], [8.823, 1.99, 22.148], [0.973, 3.372, 16.251], [4.746, 2.343, 17.533], [1.82, 0.557, 23.676], [3.798, 3.406, 19.444], [5.074, 8.296, 13.878], [5.324, 8.617, 23.627], [5.323, 7.241, 22.158], [9.017, 1.003, 15.599], [1.523, 9.896, 16.348], [3.573, 9.906, 23.253], [1.772, 9.934, 19.751], [0.074, 9.908, 23.251], [10.229, 10.107, 18.344], [3.572, 0.871, 21.861], [8.823, 5.804, 23.678], [5.318, 5.803, 23.681], [7.076, 8.649, 21.676], [8.922, 0.897, 17.522], [0.072, 6.123, 21.859], [0.774, 8.107, 15.746], [5.246, 7.389, 20.046], [1.821, 5.804, 23.674], [3.572, 6.124, 21.858], [1.818, 3.364, 23.614], [7.072, 6.125, 21.866], [3.088, 5.285, 18.911], [3.566, 3.394, 21.664], [0.07, 4.653, 23.243], [7.516, 2.298, 17.932], [0.072, 8.644, 21.673], [5.413, 9.83, 19.661], [6.401, 3.564, 16.659], [3.568, 4.654, 23.245], [5.321, 1.989, 22.152], [5.443, 4.402, 18.452], [7.799, 10.479, 19.076], [7.073, 9.907, 23.257], [0.762, 4.735, 17.719], [1.821, 1.989, 22.145], [7.076, 8.509, 19.403], [1.825, 8.615, 23.622], [8.821, 3.365, 23.617], [0.067, 3.395, 21.66], [6.086, 1.01, 18.769], [3.572, 8.983, 19.611], [0.177, 8.548, 19.563], [0.03, 2.078, 17.596], [7.07, 3.398, 21.666], [7.072, 0.875, 21.867], [8.824, 8.616, 23.63], [6.205, 5.928, 13.178], [3.628, 7.885, 18.034], [7.07, 4.654, 23.25], [4.878, 6.318, 18.383], [1.485, 0.673, 18.129], [8.86, 7.781, 20.007], [8.827, 0.558, 23.678], [5.839, 9.166, 15.625], [5.221, 2.158, 20.105], [6.984, 6.651, 18.404], [2.413, 1.853, 16.541], [3.517, 0.085, 18.066], [3.581, 8.647, 21.671], [5.423, 6.885, 16.434], [8.823, 7.243, 22.159], [0.226, 4.97, 13.594], [7.125, 6.796, 16.586], [7.31, 7.646, 14.994], [3.999, 10.442, 15.246], [2.208, 6.468, 16.572], [3.547, 6.243, 14.412], [5.748, 0.262, 16.891], [5.584, 4.958, 12.32], [6.808, 2.298, 15.129], [1.656, 6.176, 18.056], [6.528, 7.331, 13.41], [2.35, 10.042, 14.856], [7.19, 8.692, 17.228], [10.26, 3.702, 14.697], [2.434, 8.458, 14.471], [7.181, 10.122, 14.542], [2.251, 2.21, 19.385], [0.468, 6.301, 14.521], [3.957, 0.954, 16.662], [9.681, 8.684, 14.902], [8.308, 8.691, 14.206], [9.518, 5.326, 12.4]]}, "structure_after_r2SCAN": {"cell_angstrom": [10.5, 10.5, 29.0], "elements": "O O O O O Si O Si O O O O Si O Si O Si O Si O O O O Si O Si Si Si O Si O O O Si O Si Si O Si Si O O Si O O Si O Si O O O O O O O Si Si O O O O Si O O O O O O Si O O Si O Hf O O O O Hf Hf O O Hf O O Hf O O Hf O Hf O O O O O Hf O Hf O O O O O O O Hf O O O Hf Hf Hf O O Hf O Hf Hf O O O Hf Hf Hf O O O O O O Hf Hf Hf O O Hf O O O O O O Hf V V O O O O O Be O V Be Be O O O O O O V O Be O", "tags": "0001011101010110011000000001011011100000001011011100110001011111101111011222212112112211212122221211222212212112211212122211112221121112111112121111111111111111111111", "positions_angstrom": [[1.98, 3.914, 8.079], [7.871, 2.614, 8.196], [5.545, 5.747, 6.701], [5.293, 8.093, 10.61], [4.013, 0.08, 6.12], [1.707, 0.885, 12.345], [3.742, 6.128, 9.746], [9.466, 5.601, 10.78], [9.98, 6.447, 5.319], [8.384, 1.326, 13.038], [4.756, 4.007, 8.468], [4.248, 4.082, 13.047], [0.583, 4.335, 8.808], [7.38, 9.273, 10.084], [3.784, 7.52, 10.553], [0.914, 9.46, 9.058], [7.845, 2.907, 6.582], [0.255, 1.502, 11.938], [2.328, 10.06, 9.534], [8.814, 4.104, 6.06], [8.344, 1.584, 5.746], [6.611, 7.559, 8.378], [1.002, 4.284, 5.665], [5.262, 9.753, 6.737], [1.362, 9.98, 6.544], [8.335, 0.04, 6.268], [10.143, 5.045, 6.159], [9.258, 0.939, 11.737], [5.351, 8.254, 6.113], [3.901, 4.604, 14.605], [1.685, 0.109, 13.71], [2.798, 0.661, 8.372], [9.034, 7.168, 10.622], [8.369, 8.575, 11.199], [2.701, 2.127, 12.619], [9.176, 7.733, 5.957], [5.084, 4.227, 6.899], [10.095, 8.07, 7.254], [2.203, 3.553, 6.491], [0.196, 9.522, 7.609], [6.27, 3.27, 6.331], [4.989, 9.603, 8.324], [2.935, 3.606, 12.144], [9.394, 0.018, 7.524], [8.527, 1.755, 10.551], [4.393, 4.634, 9.89], [2.123, 1.965, 6.186], [3.673, 7.548, 13.641], [9.379, 9.831, 11.494], [7.741, 5.066, 16.34], [6.756, 10.362, 6.608], [8.835, 9.25, 5.34], [3.269, 7.391, 12.082], [7.775, 8.203, 12.674], [10.26, 2.956, 8.981], [2.582, 0.539, 6.773], [6.294, 7.138, 6.83], [3.036, 8.621, 9.684], [7.734, 7.048, 6.149], [5.049, 4.222, 15.615], [8.481, 4.461, 10.139], [7.911, 1.072, 14.539], [2.527, 3.951, 15.152], [1.672, 4.545, 12.604], [2.304, 0.191, 11.004], [10.331, 5.324, 7.762], [3.188, 3.748, 10.583], [0.455, 5.241, 10.171], [8.728, 2.957, 9.508], [5.64, 4.587, 10.852], [3.7, 4.014, 6.082], [6.043, 8.725, 9.327], [0.447, 7.361, 17.729], [1.943, 7.082, 22.123], [5.441, 0.4, 23.65], [0.193, 0.713, 21.824], [5.44, 3.207, 23.588], [1.888, 7.178, 19.898], [8.944, 1.832, 22.118], [1.055, 3.236, 16.21], [4.856, 2.213, 17.514], [1.941, 0.4, 23.646], [3.907, 3.269, 19.433], [5.156, 8.202, 13.849], [5.444, 8.46, 23.596], [5.444, 7.084, 22.127], [9.137, 0.9, 15.579], [1.622, 9.799, 16.332], [3.694, 9.748, 23.222], [1.889, 9.779, 19.723], [0.195, 9.75, 23.22], [10.335, 9.976, 18.334], [3.692, 0.714, 21.83], [8.943, 5.647, 23.648], [5.438, 5.646, 23.65], [7.197, 8.492, 21.645], [9.035, 0.776, 17.5], [0.193, 5.966, 21.828], [0.859, 8.019, 15.706], [5.352, 7.231, 20.012], [1.941, 5.646, 23.644], [3.692, 5.967, 21.828], [1.939, 3.207, 23.583], [7.192, 5.968, 21.835], [3.198, 5.138, 18.844], [3.686, 3.236, 21.633], [0.19, 4.496, 23.212], [7.621, 2.161, 17.909], [0.192, 8.487, 21.642], [5.533, 9.684, 19.627], [6.51, 3.451, 16.649], [3.689, 4.496, 23.214], [5.442, 1.832, 22.121], [5.574, 4.268, 18.459], [7.908, 10.327, 19.035], [7.194, 9.75, 23.226], [0.882, 4.619, 17.65], [1.942, 1.832, 22.114], [7.198, 8.369, 19.374], [1.946, 8.458, 23.592], [8.941, 3.208, 23.587], [0.188, 3.238, 21.63], [6.196, 0.87, 18.736], [3.691, 8.834, 19.588], [0.296, 8.399, 19.529], [0.144, 1.949, 17.59], [7.191, 3.241, 21.635], [7.193, 0.717, 21.836], [8.944, 8.459, 23.6], [6.285, 5.832, 13.16], [3.731, 7.736, 18.01], [7.191, 4.497, 23.219], [4.984, 6.173, 18.342], [1.589, 0.539, 18.122], [8.979, 7.639, 19.974], [8.948, 0.401, 23.647], [5.946, 9.076, 15.577], [5.329, 2.011, 20.074], [7.085, 6.533, 18.358], [2.528, 1.745, 16.523], [3.631, -0.064, 18.05], [3.701, 8.49, 21.64], [5.511, 6.747, 16.377], [8.944, 7.086, 22.128], [0.278, 4.892, 13.576], [7.202, 6.69, 16.542], [7.404, 7.545, 14.95], [4.085, 10.337, 15.223], [2.33, 6.364, 16.516], [3.634, 6.139, 14.369], [5.846, 0.143, 16.857], [5.658, 4.867, 12.308], [6.927, 2.204, 15.122], [1.779, 6.058, 17.994], [6.608, 7.234, 13.365], [2.452, 9.941, 14.838], [7.298, 8.568, 17.174], [10.336, 3.607, 14.666], [2.529, 8.362, 14.465], [7.283, 10.042, 14.516], [2.374, 2.063, 19.379], [0.554, 6.212, 14.516], [4.046, 0.829, 16.657], [9.77, 8.593, 14.86], [8.393, 8.598, 14.171], [9.56, 5.282, 12.405]]}, "run_times": ["melt and quench of 2 cells with the learned potential PET-MAD, 64 runs (166 atoms): 1,975 to 5,824 s each on 4 vCPUs (AMD EPYC, Intel Xeon).", "r²SCAN relaxation, 127 runs (166 atoms): 112 to 1,187 s each on 16 vCPUs (AMD EPYC, Intel Xeon).", "HSE06 single point, 4 runs (166 atoms): 580 to 856 s each on 16 vCPUs (AMD EPYC, Intel Xeon)."]}